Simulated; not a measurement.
{"subject": "A step of wet etching: the Si–O bond of Si(OH)₃–OAs(OH)₂, attacked in water by two HF, with 3 further water molecules", "context": "The cluster is a free molecule that stands for one site of arsenic-doped oxide, with no lattice to hold it. The etchant is met in concentrated HF. Clusters and etchants are crossed systematically, so this needn't be a workable etch, and one step's rate isn't a film's etch rate.", "cluster_smiles": "O[As](O)[O:2][Si:1](O)(O)O", "etchant_smiles": "[FH:3].F", "numbered_atoms": "1 is the centre, 2 leaves it, and 3 or an atom like it attacks. Protons on N, O, S and halogens are free to move, so the names are of the starting forms.", "total_charge": 0, "method": {"search": "A learned potential (OrbMol-v2), with a correction for the solvent that we fitted to DFT, searched at random for the complexes, intermediates and saddles, with protons passing directly or by way of the other molecules. It kept only paths on which the named etchant breaks the named bond, though a water may bind the centre too, and which leave the cluster's other bonds whole. So an attack by another of the molecules, on another bond or on a capping group may be faster. Most of that search ran on a quicker network that we taught to copy the potential, which then refined the lowest. All structures are closed shells, so no path by way of radicals, or of the solid's own electrons and holes, was searched.", "structures_and_vibrations": "B3LYP-D4 in PySCF, in a C-PCM continuum of water with SMD's radii (but at least 2 Å for metals), then converged the lowest candidates, followed each saddle downhill to both its ends by relaxations in short steps, and gave the vibrations, by differences of its forces. Its basis is def2-SVP on H to F, and def2-TZVP on heavier atoms without the main groups' f functions, with diffuse functions on N, chalcogens and halogens. Every structure, vibration and energy here is from DFT or beyond. ", "energies": "Final energies are single points by PySCF, in the def2-TZVPD basis with density fitting, in SMD's continuum of water at 25 °C, with SMD18's radii for Br and I and at least 2 Å for each metal. Elements past Kr have def2's scalar-relativistic core potentials, and there is no other relativity, no spin–orbit coupling and no counterpoise correction. The second continuum is C-PCM, with 1.2 times the van der Waals radii (1.32 Å for H, and at least 2.4 Å for metals) and no surface tensions. The values in a vacuum are on the same structures. There most ions with two or more negative charges don't bind their last electrons, which only the basis holds in. CCSD(T) is a composite estimate of its basis limit in a vacuum, with ωB97M-V's solvation energy added: Hartree–Fock in quadruple zeta, MP2's correlation extrapolated from triple and quadruple zeta (both by PySCF), and Psi4's DLPNO-CCSD(T) less its local MP2 in triple zeta, with its normal cut-offs, but for a tight one on pairs and looser ones on triples. The bases are jun-cc-pV(n+d)Z for H, B to F and Al to Cl, cc-pwCVnZ for the d block, and aug-cc-pwCVnZ less its highest diffuse shell for the heavier p block, with core potentials from Cu on. The d block's outer cores and the heavier p block's d shells are correlated, and other cores are frozen. On 14 small reactions of ours, the local approximation was 0.014 eV (0.6% of their mean size) from canonical CCSD(T) on average, and at most 0.04 eV (3%), and bound every complex a little too weakly.", "charges_and_bond_orders": "Charges, Wiberg's bond orders (both in intrinsic atomic orbitals) and frontier levels are ωB97M-V's in SMD. Atoms are numbered by their lines in that point's own structure, and angles are in degrees.", "free_energies": "A free energy adds to each method's energy the zero-point and thermal terms of a rigid rotor and harmonic oscillator, with Grimme's free-rotor entropy for soft modes, at 1 mol/L. Each state is the lowest arrangement that was found for it, with no symmetry number or entropy of conformers, so values are for one bond. Changes of conformer and of hydrogen bonds, the moves of protons away from an intermediate's centre or within the reactants' and products' complexes, and a metal's uptake of water are all taken to be fast.", "barriers_and_rates": "The barrier is the largest rise in free energy along the path, from the separate reactants, their complex, or any intermediate that is reached before that rise's top. B3LYP-D4, with estimated thermal terms, judges which minima off the path are so reached. But where such a minimum seemed deep enough to raise the barrier, and its way in lay within about 30 kJ/mol of that top, ωB97M-V at 25 °C settles it for all methods. Every method's barrier is along the path that is lowest by ωB97M-V, which needn't be its own lowest. Rates are Eyring's, with no tunnelling or recrossing. The continuum is that of pure water at 25 °C at every temperature, which is a rough stand-in for a hot or concentrated bath, and its own entropy is counted in the energy. Bringing molecules together costs a gas's entropy here, so a barrier from the separate reactants probably grows too fast with temperature, by roughly 15 kJ/mol in 100 K, and these rates give no reliable activation energy."}, "known_errors": "These calculations missed their check against measurements, in every method. On 31 measured rates of molecules in water, ωB97M-V's barriers are 13 kJ/mol (17%) off on average, which is over a hundredfold in rate. It orders 49 of 53 clearly different pairs of molecules' rates rightly, but its differences are about as far off as the measured ones are large. Against 19 etch rates of Si, Ge and their compounds, each taken as one site's barrier, it's 27 kJ/mol (30%) off, and orders only 16 of 21 clear pairs rightly, so it doesn't predict selectivities. Its 22 activation energies are 30 kJ/mol (51%) too low on average. No molecule tested an oxidation, fluoride's attack on Si, or any bond of Si or Ge but Si–O, and nothing tested HfO₂, ZrO₂, a low-k film or any III–V compound but AlN. For Si–O bonds, ωB97M-V's barriers are 13 kJ/mol (19%) too high on average for four methylsiloxanes with H₃O⁺ and OH⁻, but 30 (30%) too low against six etch rates of silica. In our own tests, three new searches in place of the one, with an earlier and less thorough way of following them up, moved 102 barriers by 4 kJ/mol (6%) on average, 13 of them by over 10, and by at most 26. Converging and vibrating the structures again in a triple-zeta basis on every atom moved 21 smaller cases' barriers by 1.2 kJ/mol (1.4%) on average, and by at most 4. The forces leave out the grid's response. Adding it, on a finer grid, moved 34 structures' free energies by 0.3 kJ/mol on average (0.4% of a typical barrier), and by at most 3.", "separate_reactants": {"about": "The zero of every level is the cluster alone at 1 mol/L, and the etchant together with its waters at 1 mol/L, each in the continuum. That leaves out the coming together of HF and HF from a dilute bath, whose free energy is +4 kJ/mol by ωB97M-V at 1 mol/L, from three waters round each.", "cluster": {"centre": "Si5", "centre's_charge": 1.93, "centre's_neighbours": [{"atoms": "Si5–O4", "group": "O(As), which leaves", "length_ang": 1.64, "bond_order": 0.74, "charge": -0.97, "hydrogen_bonds_accepted": 0}, {"atoms": "Si5–O6", "group": "OH", "length_ang": 1.634, "bond_order": 0.75, "charge": -0.92, "hydrogen_bonds_accepted": 0, "angle_from_the_leaving_atom": 111}, {"atoms": "Si5–O7", "group": "OH", "length_ang": 1.636, "bond_order": 0.74, "charge": -0.92, "hydrogen_bonds_accepted": 0, "angle_from_the_leaving_atom": 112}, {"atoms": "Si5–O8", "group": "OH", "length_ang": 1.639, "bond_order": 0.75, "charge": -0.94, "hydrogen_bonds_accepted": 0, "angle_from_the_leaving_atom": 108}], "highest_filled_eV": -10.252, "lowest_empty_eV": 0.739}, "etchant_with_its_waters": {"molecules": "2 HF + 3 H₂O", "highest_filled_eV": -11.835}}, "mechanism": "associative: the centre takes a new group, and the bond breaks afterwards", "lowest_path_found": [{"point": "the reactants' complex", "molecules": "AsSiH₅O₆ + HF₂⁻ + H₃O⁺ + 2 H₂O", "free_energy_at_25_C_kJ_per_mol": {"ωB97M-V": 18.7, "PBE0-D3(BJ)": 11.0, "r²SCAN-D4": 8.8, "LC-ωPBE-D3(BJ)": 17.4, "ωB97M-V in C-PCM": 22.4}, "energy_without_thermal_terms_by_ωB97M-V_kJ_per_mol": -50.9, "centre": "Si5", "centre's_charge": 1.93, "centre's_neighbours": [{"atoms": "Si5–O4", "group": "O(As), which leaves", "length_ang": 1.626, "bond_order": 0.76, "charge": -0.97, "hydrogen_bonds_accepted": 0}, {"atoms": "Si5–O6", "group": "OH", "length_ang": 1.639, "bond_order": 0.72, "charge": -0.9, "hydrogen_bonds_accepted": 1, "angle_from_the_leaving_atom": 112}, {"atoms": "Si5–O7", "group": "OH", "length_ang": 1.64, "bond_order": 0.74, "charge": -0.92, "hydrogen_bonds_accepted": 0, "angle_from_the_leaving_atom": 112}, {"atoms": "Si5–O8", "group": "OH", "length_ang": 1.628, "bond_order": 0.77, "charge": -0.94, "hydrogen_bonds_accepted": 0, "angle_from_the_leaving_atom": 109}]}, {"point": "saddle 1", "what": "Between the two ends of its descents, Si5–F10 forms.", "unstable_mode_per_cm": "139i", "that_mode_mostly_changes": ["Si5–F10"], "free_energy_at_25_C_kJ_per_mol": {"ωB97M-V": 54.6, "PBE0-D3(BJ)": 55.9, "r²SCAN-D4": 48.7, "LC-ωPBE-D3(BJ)": 57.7, "ωB97M-V in C-PCM": 53.5}, "energy_without_thermal_terms_by_ωB97M-V_kJ_per_mol": -15.6, "centre": "Si5", "centre's_charge": 1.9, "centre's_neighbours": [{"atoms": "Si5–O4", "group": "O(As), which leaves", "length_ang": 1.661, "bond_order": 0.66, "charge": -0.96, "hydrogen_bonds_accepted": 0}, {"atoms": "Si5–O6", "group": "OH", "length_ang": 1.647, "bond_order": 0.74, "charge": -0.91, "hydrogen_bonds_accepted": 0, "angle_from_the_leaving_atom": 100}, {"atoms": "Si5–O7", "group": "OH", "length_ang": 1.659, "bond_order": 0.7, "charge": -0.88, "hydrogen_bonds_accepted": 1, "angle_from_the_leaving_atom": 99}, {"atoms": "Si5–O8", "group": "OH", "length_ang": 1.661, "bond_order": 0.7, "charge": -0.88, "hydrogen_bonds_accepted": 1, "angle_from_the_leaving_atom": 96}, {"atoms": "Si5–F10", "group": "F", "length_ang": 2.189, "bond_order": 0.22, "charge": -0.65, "hydrogen_bonds_accepted": 1, "angle_from_the_leaving_atom": 178}]}, {"point": "intermediate 1", "what": "an adduct", "molecules": "AsSiH₅O₆F⁻ + HF + H₃O⁺ + 2 H₂O", "free_energy_at_25_C_kJ_per_mol": {"ωB97M-V": 27.1, "PBE0-D3(BJ)": 25.4, "r²SCAN-D4": 15.1, "LC-ωPBE-D3(BJ)": 28.1, "ωB97M-V in C-PCM": 26.6}, "energy_without_thermal_terms_by_ωB97M-V_kJ_per_mol": -45.9, "centre": "Si5", "centre's_charge": 1.9, "centre's_neighbours": [{"atoms": "Si5–O4", "group": "O(As), which leaves", "length_ang": 1.674, "bond_order": 0.67, "charge": -0.95, "hydrogen_bonds_accepted": 0}, {"atoms": "Si5–O6", "group": "OH", "length_ang": 1.671, "bond_order": 0.71, "charge": -0.92, "hydrogen_bonds_accepted": 0, "angle_from_the_leaving_atom": 122}, {"atoms": "Si5–O7", "group": "OH", "length_ang": 1.781, "bond_order": 0.5, "charge": -0.81, "hydrogen_bonds_accepted": 1, "angle_from_the_leaving_atom": 88}, {"atoms": "Si5–O8", "group": "OH", "length_ang": 1.686, "bond_order": 0.66, "charge": -0.88, "hydrogen_bonds_accepted": 1, "angle_from_the_leaving_atom": 119}, {"atoms": "Si5–F9", "group": "F", "length_ang": 1.744, "bond_order": 0.47, "charge": -0.65, "hydrogen_bonds_accepted": 0, "angle_from_the_leaving_atom": 91}]}, {"point": "saddle 2", "what": "Between the two ends of its descents, H19 moves from F10 to O4 and H21 moves from O1 to O13.", "unstable_mode_per_cm": "636i", "that_mode_mostly_changes": ["O13–H21", "O1–H21"], "free_energy_at_25_C_kJ_per_mol": {"ωB97M-V": 43.1, "PBE0-D3(BJ)": 43.8, "r²SCAN-D4": 32.8, "LC-ωPBE-D3(BJ)": 46.8, "ωB97M-V in C-PCM": 52.6}, "energy_without_thermal_terms_by_ωB97M-V_kJ_per_mol": -30.6, "centre": "Si5", "centre's_charge": 1.9, "centre's_neighbours": [{"atoms": "Si5–O4", "group": "O(As), which leaves", "length_ang": 1.794, "bond_order": 0.49, "charge": -0.88, "hydrogen_bonds_accepted": 1}, {"atoms": "Si5–O6", "group": "OH", "length_ang": 1.688, "bond_order": 0.66, "charge": -0.88, "hydrogen_bonds_accepted": 1, "angle_from_the_leaving_atom": 89}, {"atoms": "Si5–O7", "group": "OH", "length_ang": 1.682, "bond_order": 0.68, "charge": -0.89, "hydrogen_bonds_accepted": 1, "angle_from_the_leaving_atom": 88}, {"atoms": "Si5–O8", "group": "OH", "length_ang": 1.672, "bond_order": 0.72, "charge": -0.92, "hydrogen_bonds_accepted": 0, "angle_from_the_leaving_atom": 90}, {"atoms": "Si5–F9", "group": "F", "length_ang": 1.733, "bond_order": 0.49, "charge": -0.66, "hydrogen_bonds_accepted": 0, "angle_from_the_leaving_atom": 179}], "other_changing_bonds": [{"atoms": "O1–H21", "length_ang": 1.18, "bond_order": 0.46}, {"atoms": "O4–H19", "length_ang": 1.388, "bond_order": 0.28}, {"atoms": "F10–H19", "length_ang": 1.027, "bond_order": 0.54}, {"atoms": "O13–H21", "length_ang": 1.248, "bond_order": 0.38}]}, {"point": "intermediate 2", "what": "an adduct", "molecules": "AsSiH₆O₆F + HF + 3 H₂O", "free_energy_at_25_C_kJ_per_mol": {"ωB97M-V": 33.0, "PBE0-D3(BJ)": 36.7, "r²SCAN-D4": 26.7, "LC-ωPBE-D3(BJ)": 39.0, "ωB97M-V in C-PCM": 39.0}, "energy_without_thermal_terms_by_ωB97M-V_kJ_per_mol": -44.6, "centre": "Si5", "centre's_charge": 1.92, "centre's_neighbours": [{"atoms": "Si5–O4", "group": "OH(As), which leaves", "length_ang": 1.851, "bond_order": 0.42, "charge": -0.78, "hydrogen_bonds_accepted": 0}, {"atoms": "Si5–O6", "group": "OH", "length_ang": 1.675, "bond_order": 0.68, "charge": -0.89, "hydrogen_bonds_accepted": 1, "angle_from_the_leaving_atom": 86}, {"atoms": "Si5–O7", "group": "OH", "length_ang": 1.664, "bond_order": 0.72, "charge": -0.92, "hydrogen_bonds_accepted": 0, "angle_from_the_leaving_atom": 88}, {"atoms": "Si5–O8", "group": "OH", "length_ang": 1.676, "bond_order": 0.68, "charge": -0.88, "hydrogen_bonds_accepted": 1, "angle_from_the_leaving_atom": 87}, {"atoms": "Si5–F9", "group": "F", "length_ang": 1.708, "bond_order": 0.51, "charge": -0.65, "hydrogen_bonds_accepted": 0, "angle_from_the_leaving_atom": 178}]}, {"point": "saddle 3", "what": "Between the two ends of its descents, Si5–O4 breaks.", "unstable_mode_per_cm": "101i", "that_mode_mostly_changes": ["O4–Si5"], "free_energy_at_25_C_kJ_per_mol": {"ωB97M-V": 36.9, "PBE0-D3(BJ)": 38.6, "r²SCAN-D4": 27.6, "LC-ωPBE-D3(BJ)": 41.3, "ωB97M-V in C-PCM": 45.2}, "energy_without_thermal_terms_by_ωB97M-V_kJ_per_mol": -39.4, "centre": "Si5", "centre's_charge": 1.92, "centre's_neighbours": [{"atoms": "Si5–O4", "group": "OH(As), which leaves", "length_ang": 2.148, "bond_order": 0.27, "charge": -0.8, "hydrogen_bonds_accepted": 0}, {"atoms": "Si5–O6", "group": "OH", "length_ang": 1.666, "bond_order": 0.69, "charge": -0.88, "hydrogen_bonds_accepted": 1, "angle_from_the_leaving_atom": 82}, {"atoms": "Si5–O7", "group": "OH", "length_ang": 1.651, "bond_order": 0.73, "charge": -0.9, "hydrogen_bonds_accepted": 1, "angle_from_the_leaving_atom": 85}, {"atoms": "Si5–O8", "group": "OH", "length_ang": 1.636, "bond_order": 0.77, "charge": -0.92, "hydrogen_bonds_accepted": 0, "angle_from_the_leaving_atom": 87}, {"atoms": "Si5–F9", "group": "F", "length_ang": 1.661, "bond_order": 0.54, "charge": -0.63, "hydrogen_bonds_accepted": 0, "angle_from_the_leaving_atom": 178}], "other_imaginary_modes_counted_as_real_per_cm": ["23i"]}, {"point": "the products' complex", "molecules": "SiH₃O₃F + AsH₃O₃ + F⁻ + H₃O⁺ + 2 H₂O", "free_energy_at_25_C_kJ_per_mol": {"ωB97M-V": 2.2, "PBE0-D3(BJ)": -4.8, "r²SCAN-D4": -11.0, "LC-ωPBE-D3(BJ)": 4.3, "ωB97M-V in C-PCM": 6.4}, "energy_without_thermal_terms_by_ωB97M-V_kJ_per_mol": -69.5, "centre": "Si5", "centre's_charge": 1.99, "centre's_neighbours": [{"atoms": "Si5–O4", "group": "OH(As), which leaves", "length_ang": 3.584, "bond_order": 0, "charge": -0.82, "hydrogen_bonds_accepted": 1}, {"atoms": "Si5–O6", "group": "OH", "length_ang": 1.617, "bond_order": 0.79, "charge": -0.95, "hydrogen_bonds_accepted": 0}, {"atoms": "Si5–O7", "group": "OH", "length_ang": 1.633, "bond_order": 0.74, "charge": -0.91, "hydrogen_bonds_accepted": 1}, {"atoms": "Si5–O8", "group": "OH", "length_ang": 1.621, "bond_order": 0.78, "charge": -0.94, "hydrogen_bonds_accepted": 0}, {"atoms": "Si5–F9", "group": "F", "length_ang": 1.609, "bond_order": 0.62, "charge": -0.59, "hydrogen_bonds_accepted": 0}]}], "barrier": {"at_25_C_kJ_per_mol": {"ωB97M-V": 54.6, "PBE0-D3(BJ)": 55.9, "r²SCAN-D4": 48.7, "LC-ωPBE-D3(BJ)": 57.7, "ωB97M-V in C-PCM": 53.5}, "range_over_the_methods_kJ_per_mol": 9.0, "that_range_as_percent_of_ωB97M-V's_barrier": 16, "by_ωB97M-V_it_runs": "from the separate reactants to saddle 1", "its_parts_by_ωB97M-V_kJ_per_mol": {"energy_in_a_vacuum": -32.7, "the_continuum": 17.1, "zero_point_energy": 12.9, "thermal_enthalpy": -2.2, "minus_T_times_entropy": 59.5}, "the_same_rise_by_the_structures'_B3LYP-D4_kJ_per_mol": 48.0}, "rates": [{"celsius": 25, "barrier_by_ωB97M-V_kJ_per_mol": 54.6, "log10_of_the_rate_per_second_with_1_mol_per_L_of_etchant_with_its_parts_together": {"ωB97M-V": 3.2, "PBE0-D3(BJ)": 3.0, "r²SCAN-D4": 4.3, "LC-ωPBE-D3(BJ)": 2.7, "ωB97M-V in C-PCM": 3.4}}, {"celsius": 80, "barrier_by_ωB97M-V_kJ_per_mol": 65.9, "log10_of_the_rate_per_second_with_1_mol_per_L_of_etchant_with_its_parts_together": {"ωB97M-V": 3.1, "PBE0-D3(BJ)": 2.9, "r²SCAN-D4": 4.0, "LC-ωPBE-D3(BJ)": 2.7, "ωB97M-V in C-PCM": 3.3}}], "net_reaction": {"about": "That bond's reaction with the neutral reagent, between separate molecules in the continuum with no explicit water, each at 1 mol/L but for water, which is pure. Against eight measured equilibria, ωB97M-V's net reactions are 28 kJ/mol (109%) too favourable for the four in which HF replaces a borate's OH, and 6 (47%) off on average for the rest. Against the NBS tables (Wagman et al., J. Phys. Chem. Ref. Data 11, Suppl. 2, 1982), ωB97M-V in SMD hydrates a lone HF 14 kJ/mol (43%) too weakly, and a water 4 kJ/mol (16%) too strongly, which by itself makes the side with HF too high.", "smiles": "F + O[As](O)O[Si](O)(O)O >> O[As](O)O + O[Si](O)(O)F", "free_energy_at_25_C_kJ_per_mol": {"ωB97M-V": -41.3, "PBE0-D3(BJ)": -40.8, "r²SCAN-D4": -45.8, "LC-ωPBE-D3(BJ)": -39.8, "CCSD(T)": -42.5, "ωB97M-V in C-PCM": -38.4}, "energy_without_thermal_terms_by_ωB97M-V_kJ_per_mol": -22.5}, "other_saddles_or_held_points": {"about": "These are the structures' own B3LYP-D4 energies, with no thermal terms, above the reactants' complex. None is on the paths above.", "list": [{"between": ["intermediate 1", "an adduct"], "is_a_saddle": true, "energy_kJ_per_mol": 27.1, "changing_bonds_ang": ["O–H 1.12", "F–H 1.24", "O–H 1.23", "O–H 1.19"]}, {"between": ["the reactants' complex", "an adduct"], "is_a_saddle": true, "energy_kJ_per_mol": 58.0, "changing_bonds_ang": ["Si–F 2.46", "O–H 1.46", "F–H 1.00"]}]}, "starts_in_the_search": 9765, "series": ["Si(OH)₃ bound to a glass's dopant through O, in which what changes is the group that leaves", "Si(OH)₃–OAs(OH)₂ with each etchant"], "structures_ang": {"the separate cluster": ["O 0.049 -1.047 -2.097", "As 0.842 -1.771 -0.640", "O -0.822 -2.113 0.030", "O 1.119 -0.210 0.265", "Si 0.146 1.075 0.567", "O 0.611 1.853 1.927", "O 0.305 2.257 -0.554", "O -1.400 0.542 0.675", "H 0.718 -0.869 -2.780", "H -0.749 -2.707 0.797", "H 0.531 1.386 2.773", "H 0.147 2.025 -1.481", "H -1.497 -0.423 0.518"], "the reactants' complex": ["O 2.601 -1.391 -1.281", "As 0.911 -1.532 -1.824", "O 0.649 0.275 -2.078", "O 0.182 -1.624 -0.161", "Si -1.162 -1.349 0.711", "O -1.869 0.080 0.329", "O -2.310 -2.492 0.461", "O -0.763 -1.321 2.290", "F 2.926 0.111 0.938", "F 1.773 -0.610 2.824", "O -0.574 2.330 1.179", "O -2.065 0.679 -2.314", "O 1.503 1.806 -0.219", "H 2.713 -0.851 -0.457", "H -0.302 0.454 -2.286", "H -2.026 0.293 -0.625", "H -2.083 -3.420 0.624", "H 0.154 -1.049 2.523", "H -2.396 1.563 -2.543", "H 2.294 -0.298 1.983", "H -1.126 1.536 0.970", "H -0.421 2.297 2.137", "H 2.113 1.177 0.305", "H -2.559 0.064 -2.881", "H 0.701 2.043 0.383", "H 1.136 1.226 -0.988"], "saddle 1": ["O 1.325 2.718 -1.001", "As 1.116 2.406 0.808", "O 2.559 1.293 1.017", "O -0.016 1.113 0.430", "Si -0.952 -0.050 1.159", "O -1.233 0.665 2.616", "O 0.120 -1.315 1.100", "O -2.157 -0.054 0.016", "F -3.006 -3.648 1.214", "F -2.228 -1.585 2.056", "O -1.220 0.007 -2.565", "O 2.286 -0.946 -0.540", "O 1.290 0.499 -2.369", "H 1.952 3.443 -1.163", "H 3.274 1.755 1.488", "H -1.780 0.127 3.209", "H -0.220 -2.152 1.447", "H -2.865 -0.692 0.187", "H -1.610 -0.039 -1.656", "H -2.672 -2.768 1.571", "H 0.290 0.272 -2.460", "H -1.415 -0.850 -2.976", "H 2.623 -0.202 0.010", "H 1.508 -1.247 -0.014", "H 1.697 -0.158 -1.666", "H 1.334 1.406 -1.919"], "intermediate 1": ["O -0.715 -2.118 0.932", "As -0.674 -2.266 -0.914", "O -2.294 -1.492 -1.261", "O 0.119 -0.689 -1.116", "Si 1.740 -0.314 -0.936", "O 2.792 -0.312 -2.234", "O 1.312 1.380 -1.281", "O 2.312 0.133 0.586", "F 2.120 -1.982 -0.595", "F -0.754 2.487 -1.040", "O -2.709 0.943 -0.053", "O -1.474 0.117 1.989", "O 0.666 1.501 2.226", "H -0.996 -2.956 1.337", "H -2.973 -2.176 -1.392", "H 3.275 -1.144 -2.340", "H 2.042 2.015 -1.252", "H 2.680 -0.605 1.095", "H 0.190 1.964 -1.134", "H -2.040 1.533 -0.475", "H -2.659 0.099 -0.563", "H -2.022 0.517 1.193", "H -0.628 0.696 2.097", "H -1.169 -0.789 1.643", "H 1.310 1.059 1.612", "H 0.546 2.397 1.874"], "saddle 2": ["O -0.739 -2.192 0.185", "As -0.223 -1.313 1.798", "O -1.879 -1.333 2.479", "O -0.248 0.338 1.089", "Si 1.174 1.392 0.800", "O 2.131 0.016 0.600", "O 0.368 2.017 -0.538", "O 0.971 2.064 2.317", "F 2.541 2.411 0.491", "F -2.468 1.153 0.614", "O -0.363 0.176 -2.489", "O 1.373 -1.753 -1.347", "O -2.332 -0.946 -1.155", "H 0.062 -2.208 -0.421", "H -2.542 -0.876 1.930", "H 3.077 0.209 0.510", "H 0.851 2.736 -0.971", "H 1.619 2.755 2.518", "H -1.508 0.853 0.818", "H 0.301 -0.524 -2.314", "H -1.559 -1.610 -0.434", "H -0.128 0.880 -1.838", "H 2.056 -2.386 -1.615", "H 1.788 -1.150 -0.681", "H -2.656 -0.218 -0.581", "H -1.665 -0.491 -1.767"], "intermediate 2": ["O -0.476 -2.384 0.494", "As -0.280 -1.351 1.952", "O -2.041 -1.468 2.276", "O -0.359 0.324 1.029", "Si 1.013 1.546 0.807", "O 2.044 0.238 0.989", "O 0.433 2.360 2.137", "O 0.370 1.868 -0.707", "F 2.307 2.638 0.582", "F -2.666 0.686 -0.121", "O 0.103 -0.179 -2.519", "O 1.739 -1.820 -0.925", "O -2.066 -1.219 -1.364", "H 0.368 -2.337 -0.043", "H -2.234 -1.126 3.166", "H 2.982 0.472 1.047", "H 0.940 3.156 2.358", "H 0.801 2.606 -1.162", "H -1.257 0.542 0.642", "H 0.199 0.617 -1.939", "H -1.584 -1.758 -0.680", "H 0.185 0.136 -3.432", "H 1.972 -1.124 -0.272", "H 1.272 -1.322 -1.631", "H -2.436 -0.222 -0.739", "H -1.329 -0.878 -1.945"], "saddle 3": ["O 0.307 0.159 3.792", "As -0.839 -0.789 2.742", "O 0.414 -2.077 2.611", "O -0.379 0.092 1.192", "Si 1.425 0.838 0.295", "O 1.565 -0.744 -0.209", "O 0.421 1.822 -0.570", "O 1.905 1.229 1.810", "F 2.803 1.394 -0.445", "F -2.162 1.162 -0.260", "O 0.114 1.041 -3.230", "O -0.516 -2.256 -1.084", "O -1.833 -0.315 -2.153", "H -0.189 0.817 4.308", "H 0.069 -2.820 2.088", "H 2.352 -0.917 -0.749", "H -0.554 1.754 -0.445", "H 1.349 0.946 2.568", "H -1.199 0.436 0.723", "H -0.146 1.766 -3.819", "H -2.047 0.325 -1.337", "H 0.360 1.468 -2.377", "H -0.983 -2.634 -0.322", "H 0.245 -1.750 -0.699", "H -1.358 -1.129 -1.748", "H -1.122 0.181 -2.684"], "the products' complex": ["O -0.058 -1.967 0.022", "As 0.252 -2.229 1.814", "O -1.471 -2.697 2.125", "O 0.039 -0.534 2.394", "Si 1.118 2.129 0.251", "O -0.352 2.689 0.627", "O 1.113 1.409 -1.214", "O 1.814 1.200 1.383", "F 2.045 3.438 0.122", "F -1.980 0.868 1.454", "O -1.314 1.101 -2.446", "O 2.174 -1.052 -1.334", "O -2.084 -0.483 -0.554", "H 0.771 -1.695 -0.446", "H -1.543 -3.665 2.180", "H -1.036 2.033 0.951", "H 1.566 0.529 -1.305", "H 1.235 0.513 1.815", "H -0.798 -0.085 2.085", "H -1.213 0.674 -3.311", "H -1.290 -1.104 -0.386", "H -0.397 1.269 -2.121", "H 3.018 -1.152 -0.862", "H 2.326 -1.430 -2.215", "H -2.110 0.128 0.307", "H -1.826 0.116 -1.340"]}, "run_times": ["search by a learned potential (OrbMol-v2) plus a model of solvation (26 atoms): 863 s on 32 vCPUs (AMD EPYC).", "convergence of saddles, with the descents to their ends, by B3LYP-D4 in C-PCM water, in PySCF, 5 runs (26 atoms): 414 to 2,795 s each on 8 vCPUs (AMD EPYC).", "relaxation of the lowest candidates by B3LYP-D4 in C-PCM water, in PySCF, 7 runs (26 atoms): 53 to 872 s each on 8 vCPUs (AMD EPYC, Intel Xeon).", "vibrations by B3LYP-D4 in C-PCM water, in PySCF, 7 runs (26 atoms): 552 to 900 s each on 32 vCPUs (AMD EPYC, Intel Xeon).", "def2-TZVPD single points in PySCF, in four functionals in SMD water, and in ωB97M-V also in C-PCM and a vacuum, 9 runs (26 atoms): 601 to 1,112 s each on 8 vCPUs (AMD EPYC, Intel Xeon).", "search by a learned potential (OrbMol-v2) plus a model of solvation, 2 runs (13 atoms): 99 to 159 s each on 16 vCPUs (AMD EPYC, Intel Xeon).", "relaxation of the lowest candidates by B3LYP-D4 in C-PCM water, in PySCF, 5 runs (2 to 13 atoms): 12 to 350 s each on 4 vCPUs (AMD EPYC).", "vibrations by B3LYP-D4 in C-PCM water, in PySCF (13 atoms): 223 s on 16 vCPUs (AMD EPYC).", "vibrations by B3LYP-D4 in C-PCM water, in PySCF, 4 runs (2 to 13 atoms): 7 to 175 s each on 4 vCPUs (AMD EPYC).", "search by a learned potential (OrbMol-v2) plus a model of solvation, 3 runs (2 to 8 atoms): 11 to 149 s each on 4 vCPUs (AMD EPYC).", "def2-TZVPD single points in PySCF, in four functionals in SMD water, and in ωB97M-V also in C-PCM and a vacuum, 5 runs (2 to 13 atoms): 11 to 234 s each on 4 vCPUs (AMD EPYC)."]}